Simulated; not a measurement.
{"series": "The residual resistivity of metals with Co on sites of the host, about 12 for each 100 of all the crystal's sites", "what_changes": "the host", "about": "These values are gathered from the members' own records, and the series may have further members that aren't given here. A pair of members is compared in the methods that have both. The methods disagree on it if two put it in opposite orders, each by more than any stated margin, and it's otherwise too close to tell if one is within that margin. Signs are counted likewise. A percentage is null where the mean size is within the margin. Agreement between methods doesn't show that they're right.", "quantities": [{"quantity": "the residual resistivity, in µΩ·cm", "methods_and_checks": ["The Kubo–Greenwood formula on plane-wave DFT in VASP, with our own extrapolation from an added scattering rate η to none, in three random supercells of about 200 sites, with their atoms at rest after relaxations by a learned potential and then PBEsol. The cells' scatter leaves a value unsure by several per cent or more, in all the methods alike, so close members' order is unsure. We didn't calculate whether a crystal would hold so much disorder. We compared about 680 of our results with about 3 defects for each 100 sites, in PBEsol, with the dilute limit by another method and program, which they needn't match exactly. In hosts with ample carriers, about 530 defects with no spin gave a median of 0.99 times that limit, with four fifths between 0.78 and 1.22 times, and all between 0.3 and 2.5. Another 70 weak scatterers, whose limit is under 5 µΩ·cm, gave 0.8 to 2.3 times, and 34 that were run with spin 0.2 to 1.9. In semimetals and other hosts with few carriers, 46 gave 0.1 to 3.3 times. That leaves out the cases that we call unresolved and ten whose guests lay in another place, and no larger amount was compared. The functionals share these errors, so their spread is no bound on them. This method narrowly passed its lab check on crystals. r²SCAN (or PBEsol, for three with moments) was off by a factor of 1.32 on average, where our limit for passing is 1.35, against the measured residual resistivities of 21 crystals with 2 to 26% of vacancies or solutes. It gave 0.6 to 1.3 times the measured value, but 3.5 times for one nitride whose perfect crystal is unstable. It put in the right order all ten pairs that differ only in amount, and whose measured values differ by over 20%. None had interstitials or exchanged atoms, and none was of NiAl, TiN, Ru, Mo, Rh or Ir."], "members": [{"member": "Cu (fcc), with 12.0 for each 100 of all its sites", "note": "In r²SCAN the cells differ so much that the value is over 15% unsure. Its moments began parallel, and its electrons' spins never flip. Unaligned moments or spin–orbit coupling could raise the value, perhaps severalfold, as in PBEsol one spin conducts 30 times as well as the other. r²SCAN tends to overestimate metals' moments. The methods differ by over 30%. It rests on only 2 of the three cells.", "PBEsol": 7.3, "r²SCAN": 1.7, "LDA": 13.2}, {"member": "Al (fcc), with 12.0 for each 100 of all its sites", "note": "Its moments began parallel, and its electrons' spins never flip. Unaligned moments or spin–orbit coupling could raise the value. r²SCAN tends to overestimate metals' moments.", "PBEsol": 42.0, "r²SCAN": 44.5, "LDA": 40.9}, {"member": "Ru (hcp), with 12.0 for each 100 of all its sites", "note": "Its moments began parallel, and its electrons' spins never flip. Unaligned moments or spin–orbit coupling could raise the value, perhaps severalfold, as in r²SCAN one spin conducts 20 times as well as the other. r²SCAN tends to overestimate metals' moments. The methods differ by over 30%.", "PBEsol": 10.5, "LDA": 10.5}]}]}